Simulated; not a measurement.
{"formula": "Zr4BS3", "space_group": "Cmmm", "property": "optical response and colour of a metal", "method": {"name": "r²SCAN", "program": "dft", "known_error": "In our tests on 21 metals, its reflectance near 633 nm missed the measured one by 4 percentage points in the median, but by 19 to 28 in copper, TiN and AuAl₂, and in an earlier test by 38 in VN."}, "notes": ["The spectrum is that of independent particles, without local fields or spin–orbit coupling. The free electrons' damping isn't calculated, but taken as 0.1 eV. The transitions between bands are smeared by 0.1 eV, and their lifetimes, which would smooth peaks and dips, are left out.", "A reflectance is a flat surface's at normal incidence, and the colour is that of its mirror reflection in daylight. They and ε are means over polarisations. The film is free-standing and has that mean ε, and the sunlight is AM1.5G. The sphere is far smaller than the wavelength, and a value for a range is a mean over photon energy.", "The lowest plasmon is taken as the first energy at which ε₁ rises through zero with an ε₂ under 2, or under 5 if that zero is sharp. The strongest peak of energy loss can lie far higher. Over 8 eV ε₁ often grazes zero, so the plasmon can be many eV wide, and another zero could have counted. Its energy hasn't been tested against measurement."], "values": {"unscreened_plasma_energy_of_free_electrons_eV": 3.75, "least_unscreened_plasma_energy_over_polarisations_eV": 2.64, "polarisation_of_plasmon_and_onset": "along c", "lowest_plasmon_eV": 19.88, "interband_onset_eV": null, "reflectance_percent": {"450 nm": 35, "550 nm": 49, "633 nm": 54, "650 nm": 55}, "permittivity_at_633_nm": {"ε1": -1.9, "ε2": 15}, "interband_ε2": {"0.5 eV": 33, "0.75 eV": 23, "1 eV": 19, "1.25 eV": 25, "1.5 eV": 19, "2 eV": 14, "3 eV": 8.6, "5 eV": 9.1}, "plasmonic_quality_−ε1/ε2_at_633_nm": 0.13, "colour_CIELAB": {"L*": 75, "a*": 1, "b*": 14, "C*": 14}, "sunlight_absorbed_by_an_opaque_piece_percent": 47, "daylight_through_a_10_nm_film_percent": 36, "width_of_hyperbolic_range_eV": 0.09, "absorption_of_a_small_sphere_in_water_um2_per_um3": {"400 to 700 nm": 22, "700 to 1350 nm": 5.4}, "mean_interband_ε2_from_800_to_2500_nm": 23}, "structure": {"cell": {"a": 7.438, "b": 10.417, "c": 3.603}, "sites": [["Zr", "4g", 0.2856, 0, 0], ["Zr", "4j", 0, 0.2776, 0.5], ["B", "2c", 0.5, 0, 0.5], ["S", "2d", 0, 0, 0.5], ["S", "4e", 0.25, 0.25, 0]], "relaxed_in": "r²SCAN", "starting_structure": "a calculated one from the Alexandria database"}, "ground_state": {"method": "r²SCAN", "program": "dft", "energy_above_hull_meV_per_atom": 70, "magnetic_order": "none"}, "notes_on_the_results": {"notes": ["The free electrons' plasma energy is 3.75 eV (2.9 along a, 2.6 along b and 5.2 along c). The plasmon is given for light polarised along c, where the crystal conducts best. That polarisation's ε₁ first rises through zero at 2.57 eV, but with an ε₂ of 5.2 that is too damped to count as a plasmon. The lowest zero that is sharp, or has little loss, is the plasmon at 19.88 eV.", "Up to 8 eV, the mean ε₂ of the transitions between bands has local peaks of 25 at 1.2 eV and 11 at 5.5 eV. For light polarised along c, the ε₂ of the transitions between bands is already over 1 at 0.3 eV, the lowest energy that is looked at, so no onset is given. A clear window, in which it stays under 1 just above the plasmon, is looked for only where the plasmon lies under 5 eV.", "At 633 nm, by axis, ε is −2.0 + 15i along a, 1.7 + 21i along b and −5.4 + 8.7i along c. Depending on the polarisation, it reflects 52% along a, 53% along b and 57% along c, a contrast of 5 points.", "Between 0.5 and 5 eV, a small sphere of it in water absorbs with its most prominent peak at 3.80 eV, where its cross-section for each volume is 38 μm² per μm³ and ε is 1.3 + 5.8i for the polarisation that absorbs most. The sphere's plasmon needs ε₁ near −3.5 and a small ε₂.", "From 0.95 eV to 1.04 eV the crystal is hyperbolic: ε₁ is negative for one polarisation and positive for another, and in both larger in size than ε₂. The loss matters least at 1.00 eV, where ε is 12 + 24i along a, 18 + 17i along b and −23 + 19i along c. Its lower end is set by the positive ε₁, and just beyond it ε is 15 + 16i along b. Its upper end is set by the positive ε₁, and just beyond it ε is 19 + 20i along b."]}, "run_times": {"this_property": ["r²SCAN single point with independent-particle optics (8 atoms, 432 k-points, 216-point k-mesh for the optics, 99 bands, k·p interpolation between the k-points): 1.9 min on 4 vCPUs (Intel Xeon)."]}}